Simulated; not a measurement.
{"formula": "HfAgAu", "space_group": "P4/mmm", "property": "Bader charges", "method": {"name": "r²SCAN, with Bader's analysis of the density", "program": "our DFT code", "known_error": "In our tests on over 100 crystals, our DFT code's and VASP's mean charges of an element differed by 0.01 e in the median, and by about 0.3 e at most, in perchlorates, where our DFT code's match a calculation with all the electrons."}, "notes": ["Sites are numbered by element in the order of the structure's list, and are given only where an element's atoms differ by 0.05 e or more.", "A Bader charge is not an oxidation state: in a salt it's usually smaller, and in an alloy it also counts how the atoms share the space.", "Our own script averages the atoms' charges, and gives any maximum of the density on a bond between two like atoms of a non-metal or metalloid to those atoms.", "The values leave out spin–orbit coupling."], "caution": "Some of these results are doubtful; see the notes after them.", "structure": {"cell": {"a": 3.535, "c": 8.809}, "sites": [["Hf", "1a", 0, 0, 0], ["Hf", "1d", 0.5, 0.5, 0.5], ["Ag", "2g", 0, 0, 0.331], ["Au", "2h", 0.5, 0.5, 0.1695]], "relaxed_in": "r²SCAN", "starting_structure": "a calculated one from the Open Quantum Materials Database"}, "values": {"mean_charges_e": null}, "ground_state": {"method": "r²SCAN", "program": "our DFT code", "energy_above_hull_meV_per_atom": 82, "magnetic_order": "ferrimagnetic", "kind_of_order_is_decided_in_this_method": false}, "notes_on_the_results": {"notes": ["A run for this analysis departs from the ground state's: a moment differs by 0.40 μB. So one of the two isn't converged, or they are in different states. For that reason its figures, which follow, don't count as the crystal's values.", "Bader charges, in e, as each element's mean: Hf +1.69, Ag −0.60 and Au −1.10.", "Where an element's atoms differ, their charges by site are: Hf1 +1.81 and Hf2 +1.58.", "The atoms' regions have mean volumes, in Å³, of: Hf 14.1, Ag 18.9 and Au 22.1.", "The remaining notes are on the crystal's structure and ground state.", "The magnetic order is undecided, since the lowest states are too close to rank with confidence. DFT often gives a metal weak moments that the real one lacks, so this one's may not be real."]}, "run_times": {"this_property": ["Our DFT code, r²SCAN single point with Bader charges, 2 runs (12 atoms, 392 k-points, spin-polarised): 6.7 to 15 min each on 16 vCPUs (Intel Xeon)."]}}